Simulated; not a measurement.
{"formula": "Ac2Pa2O7", "space_group": "Fd-3m", "property": "effective masses", "method": {"name": "r²SCAN without spin–orbit coupling or phonons, as the bare bands' conductivity masses, averaged over each edge's carriers at 300 K", "program": "The DFT code and BoltzTraP2 26.3.1"}, "notes": ["The distance to the next band is the least at one k-point, among the states within 0.1 eV of the edge.", "In reality an actinide's 5f bands are much changed by spin–orbit coupling and by correlation, which are left out, so the figures for any edge that is made of them are only a rough guide.", "The remaining notes are on the crystal's structure and ground state.", "Few compounds of Pa have been made, so a missing competing phase is likelier than usual.", "The ground state's two gaps alone don't show whether spin–orbit coupling has inverted the bands.", "Where empty 5f levels set the gap, that in r²SCAN can be far narrower than a hybrid functional's, and we haven't tested it against measurement.", "With spin–orbit coupling a gap in r²SCAN is usually too narrow, unless the bands are inverted, so it needn't be nearer the real one than the gap without."], "caution": "Some of these results are doubtful; see the notes after them.", "values": {"electron_mass_mₑ": 31, "electron_density_of_states_mass_mₑ": 36, "effective_density_of_conduction_states_at_300_K_per_cm3": 5.5e+21, "conduction_bottom_at": "L", "distance_to_the_next_conduction_band_eV": 0.0, "hole_mass_mₑ": 2.8, "hole_density_of_states_mass_mₑ": 2.5, "effective_density_of_valence_states_at_300_K_per_cm3": 1e+20, "valence_top_at": "Γ", "distance_to_the_next_valence_band_eV": 0.21}, "structure": {"origin_choice": 2, "cell": {"a": 11.33}, "sites": [["Ac", "16c", 0, 0, 0], ["Pa", "16d", 0.5, 0.5, 0.5], ["O", "8a", 0.125, 0.125, 0.125], ["O", "48f", 0.4054, 0.125, 0.125]], "relaxed_in": "r²SCAN", "starting_structure": "a calculated one from the Alexandria database"}, "ground_state": {"method": "r²SCAN", "program": "dft", "energy_above_hull_meV_per_atom": 0, "magnetic_order": "none"}, "notes_on_the_results": {"notes": ["The conduction band comes within 0.02 eV of its bottom at Γ too.", "Two bands meet at the conduction bottom, to within 5 meV.", "The gap of these bands, 0.42 eV, is well under HSE06's with spin–orbit coupling, 0.83, so their edges may be other states than the real ones, or have other shapes."], "on_the_method": {"known_error": "We have no test on bands as narrow as its electrons', whose masses depend strongly on the functional, and whose real carriers often hop as small polarons."}}, "run_times": {"this_property": ["r²SCAN single point with band energies (22 atoms, 4×4×4 k-mesh, bands at 10 k-points): 52 s on 4 vCPUs (Intel Xeon).", "r²SCAN single point with band energies, 3 runs (22 atoms, 4×4×4 k-mesh): from 14 s (bands at 63 k-points) to 90 s (bands at 320 k-points) on 16 vCPUs, summing to 3.1 min.", "BoltzTraP2, band interpolation and Boltzmann transport (22 atoms, 15 bands, 45 irreducible k-points): 5 s on 4 vCPUs (Intel Xeon).", "Together these used 54 vCPU-minutes."]}}